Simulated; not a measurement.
{"formula": "BaSr2MgSi2O8", "space_group": "P-3m1", "property": "lattice thermal conductivity", "of": {"temperature_K": 600}, "method": {"name": "the phonons' Boltzmann equation with three-phonon, four-phonon and isotope scattering, and wave-like tunnelling between branches, on forces from r²SCAN", "program": "The DFT code, phono3py 4.13 and FourPhonon 1.3, with our own scripts for the force constants", "known_error": "In our test of r²SCAN near 300 K on 7 crystals with such strongly damped phonons, it was typically a factor of 1.4 from the measured value, and mostly too low."}, "notes": ["The crystal is taken as perfectly ordered, and any mixing of its elements on one kind of site, as in a solid solution, would usually lower the conductivity, and greatly if their masses differ widely.", "The conductivity is a mean over directions, for the perfect lattice as it is at 0 K, whether or not that survives to this temperature.", "The force constants were fitted to the forces in 86 randomly displaced supercells, with Born charges found by perturbation theory with r²SCAN.", "The strongest bonds set the cubic forces' share, which says little of a loosely held atom.", "The carriers' medians are weighted by the heat that each mode carries, and that of the free path needn't be the product of the other two. These medians follow whichever modes still carry the heat, so more scattering can raise them.", "Branches are counted from the lowest at each wavevector.", "The phonons' mesh has 567 wavevectors, and a listed mode's share of the heat is that of all its equivalent wavevectors together. The modes nearest Γ also stand for the longer waves that the mesh misses, so their shares, and those of the lowest frequencies, depend on the mesh. The four-phonon rates are sampled at random, so the lifetime and share of a mode that is scattered mostly that way can be far off.", "Tunnelling between branches is in the conductivity, and is left out of the shares of the heat and of the medians.", "The grains' walls are taken to scatter every phonon. The values by axis within one grain have the bulk crystal's tunnelling.", "An element's sites are numbered in the order in which the structure lists them.", "Wavevectors q are in the reciprocal axes of the conventional cell.", "The remaining notes are on the crystal's structure and ground state.", "The gap in r²SCAN is typically 20 to 30% too narrow, by our tests."], "caution": "Some of these results are doubtful; see the notes after them.", "structure": {"cell": {"a": 5.495, "c": 7.02}, "sites": [["Ba", "1a", 0, 0, 0], ["Sr", "2d", "1/3", "2/3", 0.3381], ["Mg", "1b", 0, 0, 0.5], ["Si", "2d", "1/3", "2/3", 0.7706], ["O", "2d", "1/3", "2/3", 0.9988], ["O", "6i", 0.1751, 0.8249, 0.6771]], "relaxed_in": "r²SCAN", "starting_structure": "a calculated one from the Materials Project"}, "values": {"conductivity_W_per_m_K": 1.6, "isotopically_pure_conductivity_W_per_m_K": 1.6, "conductivity_in_100_nm_grains_W_per_m_K": 1.5, "conductivity_by_axis_within_one_100_nm_grain_W_per_m_K": {"a": 1.5, "b": 1.5, "c": 1.5}, "frequency_below_which_heat_is_carried_in_100_nm_grains_cm-1": {"50%": 141, "90%": 420}, "percent_of_heat_by_the_lowest_three_branches_in_100_nm_grains": 36, "lattice_thermal_diffusivity_mm2_per_s": 0.55, "isochoric_heat_capacity_MJ_per_m3_K": 2.86, "heat_carriers": {"median_free_path_nm": 1.2, "median_speed_km_per_s": 2.4, "median_lifetime_ps": 0.65, "percent_of_heat_capacity_that_carries_half_the_heat": 4.5}, "frequency_below_which_heat_is_carried_cm-1": {"50%": 125, "90%": 409}, "percent_of_heat_by_frequency_cm-1": {"0 to 100": 45, "100 to 200": 26, "200 to 300": 12, "300 to 400": 6, "400 to 500": 3, "500 to 600": 4, "over 600": 5}, "percent_of_heat_by_branch": {"1": 14, "2": 12, "3": 15, "4": 5, "5": 2, "6": 1, "7 to 42": 51}, "modes_that_carry_the_most_heat": [{"branch": 3, "at": "q = (1/9, 0, 0)", "equivalent_wavevectors": 6, "frequency_cm-1": 48, "speed_km_per_s": 5.6, "lifetime_ps": 5.1, "percent_of_heat": 7.3}, {"branch": 1, "at": "q = (1/9, 0, 0)", "equivalent_wavevectors": 6, "frequency_cm-1": 28, "speed_km_per_s": 3.5, "lifetime_ps": 11, "percent_of_heat": 6.4}, {"branch": 2, "at": "q = (1/9, 0, 0)", "equivalent_wavevectors": 6, "frequency_cm-1": 28, "speed_km_per_s": 3.3, "lifetime_ps": 7.8, "percent_of_heat": 3.8}, {"branch": 3, "at": "q = (1/9, 0, 1/7)", "equivalent_wavevectors": 6, "frequency_cm-1": 65, "speed_km_per_s": 5.6, "lifetime_ps": 1.6, "percent_of_heat": 2.0}, {"branch": 1, "at": "q = (0, 1/9, 1/7)", "equivalent_wavevectors": 6, "frequency_cm-1": 36, "speed_km_per_s": 3.0, "lifetime_ps": 5.6, "percent_of_heat": 1.9}, {"branch": 1, "at": "q = (1/9, 0, 1/7)", "equivalent_wavevectors": 6, "frequency_cm-1": 36, "speed_km_per_s": 3.0, "lifetime_ps": 5.3, "percent_of_heat": 1.8}, {"branch": 2, "at": "q = (1/9, 1/9, 0)", "equivalent_wavevectors": 6, "frequency_cm-1": 47, "speed_km_per_s": 3.2, "lifetime_ps": 4.8, "percent_of_heat": 1.7}, {"branch": 3, "at": "q = (0, 1/9, 1/7)", "equivalent_wavevectors": 6, "frequency_cm-1": 65, "speed_km_per_s": 5.6, "lifetime_ps": 1.1, "percent_of_heat": 1.4}], "heat_capacity_weighted_anharmonic_linewidth_percent_of_frequency": 6.7, "that_linewidth_without_four_phonon_scattering_percent": 4.0, "cubic_forces_at_classical_thermal_displacements_percent_of_harmonic": 20, "four_phonon_percent_of_heat_carrying_phonons_scattering": 34, "tunnelling_percent_of_conductivity": 38}, "ground_state": {"method": "r²SCAN", "program": "dft", "energy_above_hull_meV_per_atom": 0, "magnetic_order": "none"}, "notes_on_the_results": {"notes": ["The conductivity is the same in every direction, to within 0.1%.", "The conductivity would be 48% higher without four-phonon scattering, and unchanged in the relaxation-time approximation.", "Our own correction for the longest sound waves, which phono3py's mesh samples poorly, gives 7% of the conductivity.", "Tunnelling isn't calculated again for the mean values without four-phonon scattering, with one isotope of each element and in grains, but is held at 0.60 W/(m K).", "By the fitted force constants, the lowest optical mode at Γ is 73 cm⁻¹, moving the atoms mostly perpendicular to c, with 62% of its kinetic energy on Ba and 27% on O (22% on O1); and the lowest mode of the waves that double the cell, at A, is 42 cm⁻¹, moving the atoms mostly perpendicular to c, with 72% of its kinetic energy on Ba and 24% on O (15% on O2).", "At 600 K its phonons are strongly damped. Heat then also shifts their frequencies, which is left out, and can change the value by a third or more.", "A separate calculation of its harmonic spectrum, by frozen waves, found no imaginary mode at its own wavevectors."]}, "run_times": {"this_property": ["Drawing of randomly displaced supercells: 2 s on 4 vCPUs (AMD EPYC).", "r²SCAN single point, 58 runs: from 7 s (70 atoms, 4 k-points) to 13 s (70 atoms, 6 k-points) on 16 vCPUs (AMD EPYC), summing to 9.3 min.", "r²SCAN single point, 32 runs: from 12 s (42 atoms, 2×2×2 k-mesh) to 27 s (56 atoms, 6 k-points) on 4 vCPUs (AMD EPYC), summing to 10 min.", "r²SCAN DFPT permittivity and Born charges with their ground state (14 atoms, 72 k-points, further k-points of its own for the field's response): 10 s on 16 vCPUs (AMD EPYC).", "phono3py and FourPhonon, phonon Boltzmann transport with three-phonon scattering and randomly sampled four-phonon processes, after a fit of force constants to given forces (14 atoms, 567 three-phonon q-points): 3.7 min on 16 vCPUs (AMD EPYC).", "Together these used 4.2 vCPU-hours."]}}